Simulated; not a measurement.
{"formula": "Cu3Cr4Se8", "space_group": "Imm2", "property": "magnetic ground state among collinear orders", "method": {"name": "r²SCAN", "program": "dft", "known_error": "On metals of V to Ni other than oxides and halides in our tests, it told rightly whether a magnet has a net moment or is an antiferromagnet in 82 of 96, made strong magnets' net moments 14% too large on average, and gave moments to 13 of 22 that have no magnetic order. Its competing phases and elements may have used any of our builds. Put on one zero, their energies agreed within 0.13 meV per atom in nine of ten, but about one magnetic run in fifty ended in another state."}, "notes": ["The moments are spins alone, and a site's is that within a sphere whose radius is about 0.4 of its atom's shortest bond.", "A label such as Cu1 counts that element's sites, in the structure's order.", "The polarisation is averaged over about 0.1 eV.", "Moments that are too large can reverse the polarisation's sign, as they do in iron.", "In our tests r²SCAN made most magnetic metals' net moments too large, a few by over half. A weak moment can be several times too large, and even a large one may not be real.", "Without a U, r²SCAN can turn an insulating sulfide or selenide with moments into a metal, as r²SCAN did GaV₄S₈ in our tests, though most such metals had no gap in HSE06 either."], "caution": "Some of these results are doubtful; see the notes after them.", "structure": {"cell": {"a": 7.456, "b": 7.477, "c": 10.516}, "sites": [["Cu", "2a", 0, 0, 0], ["Cu", "2a", 0, 0, 0.2324], ["Cu", "2b", 0, 0.5, 0.4662], ["Cr", "4c", 0.2418, 0, 0.5908], ["Cr", "4d", 0, 0.2585, 0.8355], ["Se", "4c", 0.2352, 0, 0.8357], ["Se", "4c", 0.2678, 0, 0.3518], ["Se", "4d", 0, 0.236, 0.5975], ["Se", "4d", 0, 0.2775, 0.0984]], "relaxed_in": "r²SCAN", "starting_structure": "a calculated one from the Materials Project"}, "values": {"magnetic_order": "ferromagnetic", "kind_of_order_is_decided_in_this_method": true, "net_moment_μB_per_formula_unit": 11.17, "magnetisation_T": 0.44, "site_moments_μB": {"Cu1": -0.05, "Cu2": -0.13, "Cu3": -0.14, "Cr1": 2.92, "Cr2": 2.93, "Se1": -0.12, "Se2": -0.13, "Se3": -0.14, "Se4": -0.12}, "spin_polarisation_at_fermi_level_percent": 64, "list_of_orders": [{"order": "parallel spins", "energy_meV_per_magnetic_atom": 0}, {"order": "spins opposed in none of the Cr1–Cr1 pairs at 3.61 Å, none of the Cr2–Cr2 pairs at 3.61 Å, half of the Cr1–Cr2 pairs at 3.69 Å and none at 3.77 Å", "energy_meV_per_magnetic_atom": 24}, {"order": "spins opposed in none of the Cr1–Cr1 pairs at 3.61 Å, none of the Cr2–Cr2 pairs at 3.61 Å, all of the Cr1–Cr2 pairs at 3.69 Å and none at 3.77 Å", "energy_meV_per_magnetic_atom": 31}, {"order": "spins opposed in all of the Cr1–Cr1 pairs at 3.61 Å, none of the Cr2–Cr2 pairs at 3.61 Å, half of the Cr1–Cr2 pairs at 3.69 Å and none at 3.77 Å", "energy_meV_per_magnetic_atom": 31}]}, "ground_state": {"method": "r²SCAN", "program": "dft", "energy_above_hull_meV_per_atom": 19}, "notes_on_the_results": {"notes": ["By their coarse meshes of k-points, the list's energies can be several meV off.", "This is the lowest state found from 12 collinear starts. The list's distances and energies, per Cr, are from rougher runs with fewer k-points, on the structure relaxed from parallel spins. With the two compared states relaxed and with the full k-points, the best other state lies 23 meV per Cr higher. The list leaves out further states, from +33 up.", "It isn't a half-metal: the minority spin has a gap of 0.85 eV, but the Fermi level lies 0.18 eV below it."]}}